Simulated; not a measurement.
{"formula": "CaLa3As4", "space_group": "Pm-3m", "property": "electric field gradients and quadrupole couplings", "method": {"name": "r²SCAN+rVV10", "program": "dft", "known_error": "In our tests on 74 crystals, 83 quadrupole couplings of various elements lay typically 10% from the measured ones, and within 25% four times in five, though small ones can be far off."}, "notes": ["The gradients are for atoms at rest. Vzz is the tensor's principal value of largest size. A coupling is the size of eQVzz/h, for the isotope's tabulated quadrupole moment Q (Stone, IAEA, INDC(NDS)-0833, 2021). A site's number counts its element's sites in the structure's order."], "caution": "Some of these results are doubtful; see the notes after them.", "values": {"sites": {"Ca": {"Vzz_1e21_V_per_m2": 0.0}, "La": {"Vzz_1e21_V_per_m2": -1.44, "asymmetry": 0.0, "isotope": "139La", "quadrupole_coupling_size_MHz": 7.18, "highest_NQR_line_MHz": 1.54}, "As1": {"Vzz_1e21_V_per_m2": 0.0}, "As2": {"Vzz_1e21_V_per_m2": 0.4, "asymmetry": 0.0, "Vzz_axis": "along ⟨100⟩ (towards a neighbouring Ca)", "isotope": "75As", "quadrupole_coupling_size_MHz": 3.01, "highest_NQR_line_MHz": 1.5}}}, "structure": {"cell": {"a": 6.135}, "sites": [["Ca", "1a", 0, 0, 0], ["La", "3c", 0, 0.5, 0.5], ["As", "1b", 0.5, 0.5, 0.5], ["As", "3d", 0.5, 0, 0]], "relaxed_in": "r²SCAN+rVV10", "starting_structure": "a calculated one from the Alexandria database"}, "ground_state": {"method": "r²SCAN+rVV10", "program": "dft", "energy_above_hull_meV_per_atom": 88, "magnetic_order": "none"}, "notes_on_the_results": {"notes": ["At As2, a coarser mesh of k-points changes the gradient by 21%.", "By Löwdin's projections, As2's p orbital along the axis of Vzz holds 1.38 electrons, and the two across it 1.30 each on average. These counts move charge from anions to cations, so they compare only between sites with like neighbours, and to about 0.03 electron. In our tests an imbalance of under 0.2 electron followed the gradient poorly.", "At La, a coarser mesh of k-points may change the gradient by up to a quarter, or by 0.04 × 10²¹ V/m² where it is small."]}, "run_times": {"this_property": ["r²SCAN+rVV10 single point with electric field gradients (8 atoms, 2,048 k-points): 10 s on 16 vCPUs (AMD EPYC).", "r²SCAN+rVV10 single point with electric field gradients (8 atoms, 864 k-points): 21 s on 4 vCPUs (AMD EPYC).", "r²SCAN+rVV10 single point (8 atoms, 500 k-points): 18 s on 4 vCPUs (AMD EPYC).", "Together these used 5.3 vCPU-minutes."]}}